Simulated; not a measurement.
{"formula": "La2P3N7", "space_group": "C2/c", "property": "Seebeck coefficient against doping and temperature", "of": {"carriers": "electrons"}, "method": {"name": "Boltzmann equation at a constant relaxation time, on r²SCAN's bands with spin–orbit coupling", "program": "The DFT code and BoltzTraP2 26.3.1", "known_error": "In our only tests with gaps over 1 eV in r²SCAN, on three oxides and TiCoSb, whose gaps reach 2.2 eV, it fell short of all 14 measured coefficients, typically by a third."}, "notes": ["BoltzTraP2 interpolated the bands from 278 k-points that symmetry leaves distinct, and misses further points near the edges by about 2 meV.", "Each mass is that of one parabolic band with as many electrons and the same conductivity or Seebeck coefficient.", "The values without an axis are for grains of all orientations side by side. In so low a symmetry the axes are the conductivity's principal ones, which are found anew at each doping and temperature.", "While one sign of carrier conducts, the coefficient depends on how the relaxation time changes with energy, and not on its length. The second set of values has scattering in proportion to the density of states, which in doped crystals missed measurements by more, nearly always falling short, and sometimes had the wrong sign.", "Doping only moves the Fermi level in the static crystal's bands, which is crude at 10²¹ per cm³. Phonon drag and polarons are left out, and whether the crystal can be so doped or so heated isn't calculated.", "The remaining notes are on the crystal's structure and ground state.", "The gap in r²SCAN is typically 20 to 30% too narrow, by our tests."], "caution": "Some of these results are doubtful; see the notes after them.", "structure": {"cell": {"a": 7.851, "b": 10.39, "c": 7.82, "beta": 111.1}, "sites": [["La", "8f", 0.2264, 0.042, 0.4787], ["P", "4e", 0, 0.7436, 0.25], ["P", "8f", 0.1145, 0.273, 0.1338], ["N", "4e", 0, 0.3445, 0.25], ["N", "8f", 0.0293, 0.3472, 0.9303], ["N", "8f", 0.107, 0.1212, 0.1336], ["N", "8f", 0.177, 0.163, 0.7713]], "relaxed_in": "r²SCAN", "starting_structure": "a guess, made by putting other elements into another crystal's structure, and relaxing or resizing it with learned potentials"}, "values": {"net_doping_per_cm3": [1e+18, 1e+19, 1e+20, 1e+21], "seebeck_coefficient_microvolt_per_K": {"300 K": [-601, -404, -217, -96], "600 K": [-724, -526, -331, -156], "900 K": [-780, -582, -385, -195]}, "seebeck_coefficient_with_scattering_by_density_of_states_microvolt_per_K": {"300 K": [-525, -328, -140, 5], "600 K": [-641, -443, -248, -85], "900 K": [-720, -522, -326, -154]}, "seebeck_coefficient_by_axis_microvolt_per_K": {"best conducting": {"300 K": [-600, -403, -217, -90], "600 K": [-717, -519, -324, -146], "900 K": [-769, -570, -373, -182]}, "second": {"300 K": [-602, -405, -219, -102], "600 K": [-737, -539, -345, -174], "900 K": [-798, -600, -403, -215]}, "third": {"300 K": [-600, -403, -217, -99], "600 K": [-723, -525, -330, -154], "900 K": [-779, -580, -383, -194]}}, "conductivity_over_relaxation_time_1e18_per_ohm_m_s": {"300 K": [0.017, 0.17, 1.6, 9.9], "600 K": [0.0096, 0.096, 0.93, 7.3], "900 K": [0.0069, 0.068, 0.67, 5.9]}, "conductivity_over_relaxation_time_by_axis_1e18_per_ohm_m_s": {"best conducting": {"300 K": [0.024, 0.24, 2.2, 14], "600 K": [0.013, 0.13, 1.3, 9.9], "900 K": [0.0091, 0.091, 0.9, 7.6]}, "second": {"300 K": [0.013, 0.13, 1.2, 7.8], "600 K": [0.0079, 0.079, 0.77, 6.3], "900 K": [0.0061, 0.061, 0.6, 5.5]}, "third": {"300 K": [0.013, 0.13, 1.2, 7.7], "600 K": [0.0075, 0.075, 0.72, 5.7], "900 K": [0.0053, 0.053, 0.52, 4.5]}}, "fermi_level_above_the_conduction_band_bottom_eV": {"300 K": [-0.12, -0.06, 0.01, 0.1], "600 K": [-0.31, -0.19, -0.07, 0.06], "900 K": [-0.54, -0.36, -0.18, 0.02]}, "conductivity_mass_in_electron_masses": {"300 K": [1.7, 1.7, 1.8, 2.9], "600 K": [2.9, 2.9, 3.0, 3.9], "900 K": [4.1, 4.1, 4.2, 4.8]}, "seebeck_mass_in_electron_masses": {"300 K": [2.3, 2.3, 2.4, 3.4], "600 K": [3.0, 3.0, 3.0, 3.2], "900 K": [3.1, 3.1, 3.1, 3.1]}, "highest_power_factor_over_relaxation_time_1e10_W_per_m_K2_s": {"300 K": 9.1, "600 K": 18, "900 K": 22}, "doping_at_that_power_factor_per_cm3": {"300 K": 7e+20, "600 K": 8e+20, "900 K": 1e+21}, "seebeck_coefficient_at_that_power_factor_microvolt_per_K": {"300 K": -108, "600 K": -169, "900 K": -195}, "gap_of_these_bands_eV": 3.16}, "ground_state": {"method": "r²SCAN", "program": "dft", "energy_above_hull_meV_per_atom": 0, "magnetic_order": "none"}, "notes_on_the_results": {"notes": ["The bands have a gap of 3.16 eV, against a gap of 3.16 eV without spin–orbit coupling. r²SCAN puts empty f bands too low and filled ones too high, so these results would be unreliable if the narrow f bands of La lay near a band edge, which this calculation doesn't tell.", "Within 0.3 eV of their bottom, the conduction bands have minima at a point near k = (0.02, 0.02, −0.35) (2 valleys) and at a point near k = (0.8, 0, −0.25) (2 valleys, 0.12 eV higher). Here k is in the reciprocal axes of the conventional cell. Valleys with a barrier of under 15 meV between them count as one.", "The highest power factor is sought among the dopings of 10¹⁷ to 10²¹ per cm³ that give the coefficient the carriers' own sign, and leave the Fermi level within 0.5 eV of the gap. At 900 K it is still rising at one of those limits."]}, "run_times": {"this_property": ["r²SCAN+SOC single point with band energies, 4 runs (24 atoms, 36 k-points): from 13 s (bands at 12 k-points) to 67 s (bands at 131 k-points) on 16 vCPUs (AMD EPYC), summing to 2.9 min.", "BoltzTraP2, band interpolation and Boltzmann transport (24 atoms, 20 bands, 278 irreducible k-points): 6 s on 4 vCPUs (AMD EPYC).", "BoltzTraP2, band interpolation and search for valleys (24 atoms, 20 bands, 278 irreducible k-points): 3 s on 4 vCPUs (AMD EPYC).", "Together these used 47 vCPU-minutes."]}}